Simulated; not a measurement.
{"formula": "Ba3Mg2Cu2Sb4", "space_group": "P-3m1", "property": "refractive index and optical absorption", "method": {"name": "r²SCAN+rVV10 by independent particles, moved to HSE06's gap, without excitons, local fields, phonons or spin–orbit coupling", "program": "dft", "known_error": "In our tests on 54 crystals with direct gaps over 1.2 eV, it missed the refractive index measured below the gap by 3% on average, while Abbe numbers were about a quarter too high, and absorption near the edge was often only half the measured."}, "notes": ["If p, d or f levels of Sb form a band edge, spin–orbit coupling mixes them, which can brighten a weak or forbidden transition, though not one that parity forbids, and can shrink the spread between polarisations.", "The onsets share the error of HSE06's gap. In our tests on 80 compounds of Cu or Ag, HSE06 missed the measured gap by 0.35 eV on average, and was usually too narrow.", "The remaining notes are on the crystal's structure and ground state.", "With spin–orbit coupling a gap in r²SCAN+rVV10 is usually too narrow, so it needn't be nearer the real one than the gap without."], "caution": "Some of these results are doubtful; see the notes after them.", "structure": {"cell": {"a": 4.66, "c": 17.629}, "sites": [["Ba", "1a", 0, 0, 0], ["Ba", "2c", 0, 0, 0.2658], ["Mg", "2d", "1/3", "2/3", 0.4435], ["Cu", "2d", "1/3", "2/3", 0.8667], ["Sb", "2d", "1/3", "2/3", 0.1328], ["Sb", "2d", "1/3", "2/3", 0.6082]], "relaxed_in": "r²SCAN+rVV10", "starting_structure": "a calculated one, made by putting other elements into a structure from the Materials Project or the Crystallography Open Database and relaxing it with the learned potential PET-OMat"}, "values": {"refractive_index_at_long_wavelengths": 3.25, "electronic_permittivity": 10.6, "refractive_index_at_589_nm": 4.31, "refractive_index_at_589_nm_by_polarisation": {"across c": 4.41, "along c": 4.23}, "birefringence_at_long_wavelengths": 0.298, "birefringence_at_589_nm": 0.176, "abbe_number": null, "onset_of_direct_absorption_at_1_per_μm_eV": 1.38, "onset_above_band_gap_eV": 0.66, "onset_of_direct_absorption_at_10_per_μm_eV": 1.84, "direct_absorption_at_589_nm_per_μm": 27, "efficiency_of_an_ideal_solar_cell_0.5_μm_thick_by_direct_absorption_percent": 13.1}, "ground_state": {"method": "r²SCAN+rVV10", "program": "dft", "energy_above_hull_meV_per_atom": 8, "magnetic_order": "none"}, "notes_on_the_results": {"notes": ["Every transition is moved up by 0.28 eV, which makes the least direct gap 1.19 eV, as in HSE06. The band gap in HSE06 is 0.72 eV, and without phonons nothing is absorbed between the two.", "The transition across r²SCAN+rVV10's least direct gap, at Γ, is weak: its Kane energy 2|p|²/m is 0.23 eV, as a mean over polarisations (0.35 across c and 0.00 along c). That is summed over the 2 transitions within about 0.03 eV of the lowest. The first transition at that point whose mean Kane energy is 1 eV or more lies 0.29 eV higher.", "Some polarisation reaches 1 per μm at 1.36 eV, and at 1.82 eV all of them do, a spread of 0.46 eV. By axis, it is first reached at 1.36 eV across c and 1.82 eV along c.", "Up to 8 eV, the mean ε₂, smoothed, has peaks of 15 at 2.4 eV and 13 at 4.6 eV.", "Light of 589 nm lies above the direct gap, so the index there is the real part of a complex one, which we haven't tested and which can change fast with the wavelength. The mean index doesn't rise from 656 nm to 486, where it is 4.33 and 3.36, so it has no Abbe number.", "Sunlight (AM1.5G) offers 59.4 mA/cm² above the band gap of 0.72 eV, of which a film 500 nm thick on a mirror, with no reflection at its front, absorbs 32.9 by direct transitions. With only the radiative loss of a perfect absorber with that gap, a film's efficiency would be 13.1%. With so indirect a gap a real film also absorbs with a phonon's help, as silicon does, and could be far more efficient.", "Spin–orbit coupling, which is left out, narrows the least direct gap by 0.17 eV, and may move the onsets by as much.", "The remaining notes are on the crystal's structure and ground state.", "In r²SCAN+rVV10, a gap as narrow as this crystal's is often half the real one, or less."]}, "run_times": {"this_property": ["HSE06 single point (11 atoms, 72 k-points): 26 s on 16 vCPUs (AMD EPYC).", "r²SCAN+rVV10 single point with independent-particle optics, 2 runs (11 atoms, 144 k-points): 47 s (1 k-point for the optics, 33 empty bands) and 9.6 min (74 empty bands) on 4 vCPUs (AMD EPYC).", "Together these used 48 vCPU-minutes."]}}